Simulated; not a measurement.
{"formula": "Sc3VO6", "space_group": "R-3", "property": "lattice thermal conductivity", "of": {"temperature_K": 300}, "method": {"name": "the phonons' Boltzmann equation with three-phonon, four-phonon and isotope scattering but none by spins, and wave-like tunnelling between branches, on forces from r²SCAN+U", "program": "The DFT code, phono3py 4.13 and FourPhonon 1.3, with our own scripts for the force constants", "known_error": "Our test against measurement left out runs that failed such a check."}, "notes": ["Those differ slightly, which adds to the error of any difference between the runs, and can by itself fail a check.", "The crystal is taken as perfectly ordered, and any mixing of its elements on one kind of site, as in a solid solution, would usually lower the conductivity, and greatly if their masses differ widely.", "The forces are those of the ferromagnetic state that was calculated, at 0 K. Heat that the spins carry is left out, and so is their scattering of phonons. That scattering would lower the lattice's part, above all where the spins are disordered. In our test at 300 K, MnF₂, MnO and MnTe, and NiO and Fe₂O₃ with a U, came out at 0.7 to 1.4 times their measured conductivities, but Cr₂O₃ at 3.4 times.", "An element's sites are numbered in the order in which the structure lists them.", "Wavevectors q are in the reciprocal axes of the conventional cell.", "The remaining notes are on the crystal's structure and ground state.", "In our tests on oxides, the gap in r²SCAN with a U missed measured ones by 0.5 eV on average, and was about as often too wide as too narrow.", "r²SCAN+U can choose the wrong magnetic order, or give one to a crystal that really has none."], "caution": "Some of these results are doubtful; see the notes after them.", "structure": {"cell": {"a": 8.818, "c": 10.244}, "sites": [["Sc", "18f", 0.0427, 0.2678, 0.2046], ["V", "3a", 0, 0, 0], ["V", "3b", 0, 0, 0.5], ["O", "18f", 0.0243, 0.2101, 0.4002], ["O", "18f", 0.027, 0.1873, 0.8768]], "relaxed_in": "r²SCAN+U (U = 1 eV on V)", "starting_structure": "a calculated one from the Alexandria database"}, "values": {"conductivity_W_per_m_K": null}, "ground_state": {"method": "r²SCAN+U", "program": "dft", "energy_above_hull_meV_per_atom": 3, "magnetic_order": "ferromagnetic", "kind_of_order_is_decided_in_this_method": false}, "notes_on_the_results": {"notes": ["The conductivity isn't settled, since the fitted force constants miss the harmonic forces by 9.5%, where the limit is 5%. That is a failure of the fit, which in a magnet or a metal can come of the electrons changing their state as the atoms move.", "The fitted force constants miss the cubic forces by 32.9%, where the limit is 25%. That is a failure of the fit, which in a magnet or a metal can come of the electrons changing their state as the atoms move. The solution itself came to 9.26 W/(m K), as a mean over directions. That and the figures below may be far off, and count as no values. The force constants were fitted to the forces in 70 randomly displaced supercells, with Born charges found by perturbation theory with PBEsol+U, on the crystal as relaxed in that, with a U of 2.4 eV on V.", "By direction, the solution came to 9.39 W/(m K) in the plane of a and b, and 9.02 along c.", "The heat capacity is 2.74 MJ/(m³ K). In displacements as large as classical thermal motion's, the cubic forces are 15% of the harmonic ones. The strongest bonds set that figure, which says little of a loosely held atom. Over all the modes, most of which carry little heat, the phonons' widths are on average 1.5% of their frequencies. Four-phonon collisions make 10% of the scattering of those that carry the heat.", "Half of the heat is carried by phonons below 97 cm⁻¹, and nine tenths below 235, in a spectrum that reaches 716. Half is carried by free paths of over 29 nm, in modes that hold 1.1% of the heat capacity. Half is carried by phonons that are faster than 4.2 km/s, and half by those that live longer than 5.4 ps. These medians follow whichever modes still carry the heat, so more scattering can raise them.", "By frequency, in steps of 50 cm⁻¹ from zero, the shares of the heat are 20, 32, 22, 12, 5, 3 and 2%, with 3% above 350. By branch, counted from the lowest at each wavevector, the first 6 carry 23, 23, 27, 4, 2 and 2%, and the other 54 together 18%.", "These are the 8 modes with the largest shares of the heat on this mesh of 375 wavevectors, each with its number of equivalent wavevectors, its frequency, speed and lifetime, and their joint share: branch 3 at q = (1/5, 0, 0), ×6, 72 cm⁻¹, 8.1 km/s, 13 ps, 5.7%; branch 3 at q = (0, 1/5, 1/5), ×6, 89 cm⁻¹, 8.1 km/s, 12 ps, 4.1%; branch 3 at q = (1/5, 0, 1/5), ×6, 87 cm⁻¹, 7.9 km/s, 9.6 ps, 3.2%; branch 3 at q = (0, 0, 1/5), ×2, 50 cm⁻¹, 7.6 km/s, 33 ps, 3.2%; branch 2 at q = (1/5, 0, 0), ×6, 40 cm⁻¹, 4.6 km/s, 22 ps, 3.1%; branch 1 at q = (1/5, 0, 0), ×6, 36 cm⁻¹, 4.2 km/s, 23 ps, 2.8%; branch 2 at q = (1/5, 0, 1/5), ×6, 50 cm⁻¹, 4.6 km/s, 18 ps, 2.0%; branch 2 at q = (0, 0, 1/5), ×2, 28 cm⁻¹, 4.3 km/s, 64 ps, 2.0%. The modes nearest Γ also stand for the longer waves that the mesh misses, so their shares, and those of the lowest frequencies, depend on the mesh.", "It would be 10% higher without four-phonon scattering, the same with one isotope of each element, and 1% lower by relaxation times, which treat every collision as resisting the flow. Tunnelling between modes gives 8% of it, or 0.78 W/(m K), which is left out of the shares of the heat above. Our own correction for the longest sound waves, which phono3py's mesh samples poorly, gives 12% of the conductivity. In grains of 100 nm, whose walls scatter every phonon, it is 6.72 W/(m K), or 73% as much. Of the heat in those grains, tunnelling aside, half is carried below 122 cm⁻¹ and nine tenths below 269, and the lowest three branches carry 64%. With the bulk crystal's tunnelling, the conductivity within such a grain is 7.02 W/(m K) along a, 7.02 along b and 6.11 along c. Tunnelling isn't calculated again for the mean values without four-phonon scattering, with one isotope of each element and in grains, but is held at 0.78 W/(m K).", "By the fitted force constants, the lowest optical mode at Γ is 162 cm⁻¹, with 52% of its kinetic energy on Sc, 31% on O (18% on O2 and 14% on O1) and 17% on V (11% on V1); and the lowest mode of the waves that double the cell, at q = (1/2, 0, 1/2), is 107 cm⁻¹, with 51% of its kinetic energy on Sc, 31% on O (23% on O1) and 18% on V (18% on V2).", "A separate calculation of its harmonic spectrum, by frozen waves, found no imaginary mode at its own wavevectors.", "The remaining notes are on the crystal's structure and ground state.", "The magnetic order is undecided, since the lowest states are too close to rank with confidence.", "The gap depends on the order: in r²SCAN+U and on the same k-points, another state, with opposed spins and no net moment, has a gap that is 0.17 eV wider."]}, "run_times": {"this_property": ["Drawing of randomly displaced supercells: 2 s on 4 vCPUs (AMD EPYC).", "r²SCAN+U single point, 56 runs (spin-polarised): from 40 s (60 atoms, 2×2×2 k-mesh) to 8.8 min (100 atoms, 6 k-points) on 16 vCPUs, summing to 2.5 h.", "r²SCAN+U single point, 10 runs (spin-polarised): from 2.5 min (60 atoms, 2×2×2 k-mesh) to 23 min (100 atoms, 6 k-points) on 4 vCPUs, summing to 74 min.", "r²SCAN+U single point, 7 runs (spin-polarised): from 6 s (80 atoms, 2×2×2 k-mesh) to 12 s (100 atoms, 18 k-points) on one H100 GPU, summing to 56 s.", "r²SCAN+U single point, with its SCF unconverged (60 atoms, 2×2×2 k-mesh, spin-polarised): 9.1 min on 4 vCPUs (AMD EPYC 9R45).", "r²SCAN+U single point (60 atoms, 2×2×2 k-mesh, spin-polarised): 8.7 min on 16 vCPUs (AMD EPYC).", "PBEsol+U single point, 6 runs (20 atoms, spin-polarised): from 9 s (3×3×3 k-mesh, light settings) to 40 s (48 k-points) on 4 vCPUs, summing to 2.3 min.", "PBEsol+U search for the lowest filling of the orbitals, 3 runs (20 atoms, spin-polarised, light settings): from 16 s (16 k-points) to 11 min (3×3×3 k-mesh) on 4 vCPUs (AMD EPYC), summing to 12 min.", "PBEsol+U relaxation, 3 runs (20 atoms, spin-polarised): from 23 s (54 k-points, 6 steps) to 69 s (48 k-points, 16 steps) on 16 vCPUs (AMD EPYC), summing to 1.9 min.", "PBEsol+U relaxation (20 atoms, 48 k-points, spin-polarised, 21 steps): 6.1 min on 4 vCPUs (Intel Xeon 6975P-C).", "PBEsol+U single point with band energies, 2 runs (20 atoms, 168 k-points, spin-polarised): 94 s (bands at 60 k-points) and 2.0 min (bands at 176 k-points) on 4 vCPUs.", "PBEsol+U DFPT permittivity and Born charges with their ground state (20 atoms, 108 k-points, 144-point k-mesh for the field's response in a reduced basis, spin-polarised): 3.0 min on one H100 GPU.", "phono3py and FourPhonon, phonon Boltzmann transport with three-phonon scattering and randomly sampled four-phonon processes, after a fit of force constants to given forces (20 atoms, 375 three-phonon q-points): 4.4 min on 16 vCPUs (Intel Xeon).", "Together these used 51 vCPU-hours and 3.9 min of an H100."]}}